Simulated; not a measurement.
{"formula": "LuFe2", "space_group": "Fd-3m", "property": "relaxed structure and ground state", "method": {"name": "optB86b-vdW", "program": "VASP 6.6.1", "in_general": "The crystal is relaxed with density functional theory in VASP, a plane-wave PAW code, using optB86b-vdW, a nonlocal van der Waals functional, with spin. DFT starts from a learned potential's guess (PET-MAD or PET-OMat) where that lies near the starting structure, and from the starting structure too where the guess goes far. A few collinear magnetic orders are tried wherever a moment survives, and the relaxation keeps the starting symmetry unless such an order lowers it. All this is at 0 K, for perfectly ordered crystals, without zero-point energy, spin–orbit coupling or a Hubbard U. VASP gives the energies, forces and stresses, and our own optimiser moves the atoms and the cell, with the stress corrected for the finite cutoff.", "caveats": ["This functional's exchange is a GGA's, which makes a magnetic insulator's gap far too narrow, or closes it. In our test rev-vdW-DF2 gave NiCl₂ 1.0 eV, where HSE06 gave 4.2."]}, "notes": ["This functional's exchange is a GGA's, which makes a magnetic insulator's gap far too narrow, or closes it. In our test rev-vdW-DF2 gave NiCl₂ 1.0 eV, where HSE06 gave 4.2."], "values": {"volume_Å3_per_atom": 14.65, "density_g_per_cm3": 10.83, "band_gap_eV": 0.0, "magnetic_order": "ferromagnetic", "net_spin_moment_μB_per_formula_unit": 2.89, "largest_atomic_spin_moment_μB": 1.71}, "structure": {"origin_choice": 2, "cell": {"a": 7.059}, "sites": [["Lu", "8a", 0.125, 0.125, 0.125], ["Fe", "16d", 0.5, 0.5, 0.5]], "relaxed_in": "optB86b-vdW", "starting_structure": "a calculated one from the Materials Project", "before_relaxation": {"space_group": "Fd-3m", "origin_choice": 2, "cell": {"a": 7.204}, "sites": [["Lu", "8a", 0.125, 0.125, 0.125], ["Fe", "16d", 0.5, 0.5, 0.5]]}}, "notes_on_the_results": {"notes": ["Relaxed LuFe₂: space group Fd-3m, 6 atoms in the primitive cell, 14.65 Å³ per atom, 10.83 g/cm³", "Neighbours: Lu has 12 Fe at 2.93 Å and 4 Lu at 3.06 Å. Fe has 6 Fe at 2.50 Å and 6 Lu at 2.93 Å [icosahedron].", "Elemental Fe couldn't be calculated in optB86b-vdW, so there is no formation energy.", "Magnetism: ferromagnetic, with a net moment of 2.89 μB per formula unit (μ₀M = 0.765 T). The moments within atomic spheres, whose radii are about 0.4 of each atom's shortest bond and so grow with it, are Lu −0.23, Fe 1.71 μB.", "This is the lowest state found from 11 collinear starts. On the structure relaxed from parallel spins, rougher runs with fewer k-points give the states these energies in meV per Fe, by the share of Fe–Fe pairs that are opposed: parallel, 0; 1/4 at 2.50 Å and half at 4.32 Å, +86; 1/3 at 2.50 Å and 2/3 at 4.32 Å, +102; 2/3 at 2.50 Å and 2/3 at 4.32 Å (1.2 μB on Fe), +152. With each relaxed and with the full k-points, the best other state lies 84 meV per Fe higher. The list leaves out further states, from +179 up.", "Band gap (optB86b-vdW): none, so it is a metal. The density of states at the Fermi level, averaged over about 0.1 eV, is 0.96 per eV per atom. Its spin polarisation is 32%, in favour of the majority spin."]}, "run_times": {"this_calculation": ["VASP, optB86b-vdW single point, 16 runs: from 41 s (6 atoms, 4×4×4 k-mesh, spin-polarised, light settings) to 8.4 min (12 atoms, 256 k-points, spin-polarised) on 16 vCPUs, summing to 48 min.", "The learned potential PET-OMat, finite-difference Hessian to precondition DFT's relaxation, 2 runs: 7 s (12 atoms) and 9 s (6 atoms) on 4 vCPUs (AMD EPYC).", "VASP, optB86b-vdW relaxation, 2 runs (spin-polarised): 3.6 min (6 atoms, 6×6×6 k-mesh, 3 steps) and 18 min (12 atoms, 108 k-points, 4 steps) on 16 vCPUs (AMD EPYC).", "VASP, optB86b-vdW single point with band energies (6 atoms, 8×8×8 k-mesh, bands at 68 k-points, spin-polarised): 3.7 min on 16 vCPUs (AMD EPYC).", "Together these used 20 vCPU-hours."]}}